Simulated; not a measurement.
{"formula": "Tl2SrUF8", "space_group": "Pmmm", "property": "orbital make-up of the electronic states", "method": {"name": "r²SCAN+U (U = 1 eV on uranium), with Löwdin's projections of the states", "program": "dft", "known_error": "We haven't tested it with a U on an f shell, and without a U another choice of orbitals often changes a share by 10 to 60% of itself, and typically moves a centre by 0.1 eV, or by 0.3 for an early metal's d and 0.7 for a metal's p."}, "notes": ["The DFT code projects the states on free atoms' orbitals, made orthogonal by Löwdin's method, and our own script averages over energy, so counts and shares are approximate.", "A shell's centre is the mean energy of the middle 80% of its filled states, over all its element's atoms, and its marks are the means around their 10% and 90% points. Its count includes its share of the bonds, so a formally empty shell has one too.", "What a shell has below the lowest energy that is counted, as in the 2s bands of N, O and F, is left out, so its count can be short.", "Energies are from the valence-band top, and states are counted down to −12 eV, or −17 for Tl 6s. A shell may have gaps between its marks, so its centre is a mean and needn't be a level. Weight in a distant band can pull a mark far out, and the centre too.", "The U lowers the filled states of the shell that it acts on and raises the empty ones, so these figures depend on its size.", "In reality the 5f states of U are much changed by spin–orbit coupling and by correlation, which are left out, so their figures are only a rough guide.", "The shares of the highest filled and the lowest empty state are means over any states that are degenerate with them. Those within 0.3 eV can differ, since a flatter band nearby can outweigh that state.", "The rest of the states lies in shells that aren't named, such as most elements' outer s, or in no orbital, as between the atoms. Most metals' empty p shells aren't projected on, so their neighbours' counts and shares take in part of that weight.", "The empty d shell of Sr is projected on for the shares, and not for the counts.", "The d shells of Sr and U are wide enough to take in part of the neighbours' states, so their weight in the filled states can be too high.", "These states are calculated without spin–orbit coupling, which would split Tl 6p.", "The remaining notes are on the crystal's structure and ground state.", "The ground state's moments on uranium are the spins alone, without the orbital moments that spin–orbit coupling brings. The real moments on uranium, and their order, may be quite different, or they may vanish.", "In our tests on UO₂, CeO₂ and CeF₃, the gap in r²SCAN+U was about 1 to 3 eV too narrow (against the measured gaps in Chen and Kaltsoyannis, J. Phys. Chem. C 126, 11426, 2022; Lukens et al., Chemical Science, 2023; and Itoh et al., Journal of Luminescence, 2009).", "With spin–orbit coupling a gap in r²SCAN+U is usually too narrow, so it needn't be nearer the real one than the gap without.", "r²SCAN+U can choose the wrong magnetic order, or give one to a crystal that really has none."], "caution": "The crystal's structure or ground state is in some doubt; see the notes after the results.", "structure": {"cell": {"a": 4.049, "b": 6.616, "c": 8.106}, "sites": [["Tl", "2q", 0, 0, 0.2374], ["Sr", "1f", 0.5, 0.5, 0], ["U", "1h", 0.5, 0.5, 0.5], ["F", "2m", 0, 0.2811, 0], ["F", "2n", 0, 0.3139, 0.5], ["F", "4v", 0.5, 0.3004, 0.2782]], "relaxed_in": "r²SCAN+U (U = 1 eV on uranium)", "starting_structure": "a calculated one from the Alexandria database"}, "values": {"filled_shells": {"Tl 6s": {"electrons_per_atom": 1.9, "centre_eV": -3.25, "lower_mark_eV": -6.0, "upper_mark_eV": -1.6}, "Tl 6p": {"electrons_per_atom": 0.4, "centre_eV": -4.48, "lower_mark_eV": -5.9, "upper_mark_eV": -2.4}, "U 6d": {"electrons_per_atom": 1.1, "centre_eV": -5.69, "lower_mark_eV": -6.2, "upper_mark_eV": -4.7}, "U 5f": {"electrons_per_atom": 2.6, "centre_eV": -1.09, "lower_mark_eV": -5.0, "upper_mark_eV": 0.0}, "F 2p": {"electrons_per_atom": 5.6, "centre_eV": -4.3, "lower_mark_eV": -5.8, "upper_mark_eV": -3.0}}, "shares_within_0.3_eV_of_the_valence_band_top_percent": {"U 5f": 92, "F 2p": 6, "the rest": 1}, "shares_within_0.3_eV_of_the_conduction_band_bottom_percent": {"U 5f": 93, "F 2p": 5, "the rest": 1}, "shares_of_the_highest_filled_state_percent": {"U 5f": 88, "F 2p": 9, "Tl 6s": 2, "the rest": 1}, "shares_of_the_lowest_empty_state_percent": {"U 5f": 95, "F 2p": 4, "Tl 6p": 1, "the rest": 1}}, "ground_state": {"method": "r²SCAN+U", "program": "dft", "energy_above_hull_meV_per_atom": 32, "magnetic_order": "antiferromagnetic", "kind_of_order_is_decided_in_this_method": false}, "notes_on_the_results": {"notes": ["The remaining notes are on the crystal's structure and ground state.", "The magnetic order is undecided, since the lowest states are too close to rank with confidence.", "The gap depends on the order: in r²SCAN+U and on the same k-points, another state, with a net moment of 2.0 μB per formula unit, has a gap that is 0.19 eV narrower.", "The electrons with a U may settle in several states, and this is the lowest that a search found in this cell."]}, "run_times": {"this_property": ["r²SCAN+U single point with density of states, 2 runs (24 atoms, 36 k-points, 441-point k-mesh for the density of states, spin-polarised): 61 to 65 s each on 16 vCPUs (Intel Xeon).", "Of these, the runs added for the analysis of the shells (methods run: r²SCAN+U) used 17 vCPU-minutes.", "Of these, the runs added for the analysis of the band edges (methods run: r²SCAN+U) used 16 vCPU-minutes.", "A calculation may also rest on runs that weren't added for it."]}}